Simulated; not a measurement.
{"property": "core-level binding energies and their shifts (XPS)", "surface": "bare W(110)", "species": "What this step leaves on the surface.", "step": "Dissociative adsorption, on bare W(110): Ni(CO)₄ dissociates at its bond to CO", "equation": "Ni(CO)₄ → Ni(CO)₃* + CO*", "notation": "A star marks what is bound to the surface. CO is carbonyl.", "molecules": ["Ni(CO)₄, tetracarbonylnickel"], "structure_from": "r²SCAN+rVV10 in our DFT code relaxed it, after a search with a learned potential. In that functional the step's energy is -5.39 eV, where a negative one is downhill. That doesn't show that the step occurs, and the product may have lower forms.", "series": ["Core levels after a step on several surfaces: Ni(CO)₄ dissociates at its bond to CO, changing the surface"], "slab": "The slab was cut from the bulk crystal, with 4 atomic layers. The lowest 2 are held at the bulk's places. Here its cell has 64 W, Ni, 4 C and 4 O in all, on 1.13 nm², which makes 0.88 of the added species per nm².", "definition": "A binding energy is the energy that takes one electron out of that atom's core shell, with the other electrons relaxed and the nuclei held, as in the main line of an X-ray photoelectron spectrum (XPS). It counts from the Fermi level. For a shift from a gas, the clean face's work function is added. A shift is this line less the other, so that a positive one is a higher binding energy. Its initial-state part is the change in the depth of the shell's Kohn–Sham level without a hole, and its final-state part is the rest, which is negative where the hole is better screened. Satellites, multiplets and vibrations are left out.", "method": "Plane-wave PAW DFT in VASP 6.6.1, in r²SCAN, RPBE and PBEsol, all on that one structure, with a cutoff of 450 eV, real-space projectors, Gaussian smearing of 0.15 eV, a Γ-centred 3×3 mesh, and the Coulomb kernel cut off across the vacuum. The PAW files are W_sv_GW, Ni, C and O. Each energy is the difference of two self-consistent total energies, with and without the hole (ΔSCF). The hole is spherical and has no spin, and the rest of the core is frozen. The runs have no spin. The electron goes to the Fermi level. Our own classical correction, for a charge and its mirror image with the calculated dipole, takes out the repulsion of the hole's periodic images. Charges are Bader's, from critic2, and count the hole's own. They're only a rough guide to a shift, since a hole makes its atom's basin swell, and the border between two atoms of one element moves easily. So a species' gain of Bader electrons overstates what the hole draws from the slab, most of all where its atom is bonded to the surface. A bond here is a distance within about 0.4 Å of the sum of two covalent radii.", "scale": "The calculation gives only differences, so each functional is made to match one measured line of each element, which no shift depends on: Ni 2p3/2 at 852.8 eV from the Fermi level in NiAl (as given by Hsu et al., 1988); O 1s at 539.9 eV in H2O gas (as given by Ozaki et al., 2016); C 1s at 290.84 eV in CH4 gas (as given by Wang and Chong, 2025); W 4f7/2 at 31.4 eV from the Fermi level in tungsten (as given by the X-Ray Data Booklet).", "known_errors": "Our lab check was on faces of metals, clean and with atoms or small molecules. r²SCAN missed 19 measured shifts of the substrate's own top atoms by 0.07 eV on average, or 20% of their mean size (RPBE by 0.06 eV and PBEsol by 0.06 eV), and by 0.1 at most, and had the right sign in 15 of the 15 of 0.2 eV or more. It missed 34 binding energies by 0.20 eV on average, or 0.05% (RPBE by 0.26 eV and PBEsol by 0.27 eV), and by 0.7 at most. In a change of those from one species or surface to another it missed by 0.29 eV, or 23% of the changes' mean size. That met our own marks. It had no case like this one, with such a species on this sort of substrate, so these values' errors may be larger. A transition metal's own line in a compound is less sure: r²SCAN missed 6 measured shifts of Ti, Cr, Fe and Co between gases by 0.45 eV on average, or 18% (HSE06 by 0.30 eV). The scale of Ni is set in a metallic crystal, and carries over to other materials less well. On such scales r²SCAN's binding energies of gases were off from measurements by -0.1 to +0.1 eV for Sn, -1.2 to -0.3 eV for Ti, -1.1 to -0.3 eV for Cr, +0.3 to +0.4 eV for Fe and +0.2 to +0.9 eV for Co (at most 0.3%), and no other element was tested. A distance between such a line and another element's has that error too, and shifts between like compounds should be surer. On the molecules by which we chose the PAW files, r²SCAN's shifts differed on average from those of all-electron PySCF, whose whole core relaxes, by 0.08 eV for Ni (8%; 3 molecules; 0.23 eV in the final-state part alone), 0.03 eV for O (2%; 8 molecules; 0.05 eV in the final-state part alone), 0.05 eV for C (1%; 10 molecules; 0.03 eV in the final-state part alone) and 0.07 eV for W (1%; 4 molecules; 0.03 eV in the final-state part alone). In tests on Al, Cu or Ru, a line moved by 0.02 eV on average and 0.07 at most with the holes twice as far apart, at the same coverage (6 holes, in PBEsol); by 0.01 eV on average and 0.02 at most with a finer k-mesh (6 holes, in PBEsol); by 0.04 eV on average and 0.14 at most with a cutoff of 600 eV and exact projectors (6 holes, in r²SCAN). At the top of a tall species the holes' distance moved one by 0.11 eV. No thicker slab of a metal was tested. No shift of a surface species from a free molecule was checked against measurements, and such a one also has the error of the face's vacuum level. The lines are for this coverage, and include the field of the species in the other cells. In three PBEsol tests outside metals, a quarter of the coverage moved a line by 0.14 to 0.37 eV, or 14 to 27% of the species' change to the vacuum level. A line also depends on its structure: bonds 0.02 Å shorter moved one molecule's Hf 4f by 0.22 eV.", "substrate": {"about": "Its own lines are of a hole in a supercell of 64 atoms of the bulk crystal, at the slab's calculated lattice. The scales' crystals have lattices of their own, so even a pure metal's line can differ a little from the one that sets its scale.", "binding_energy_eV": {"W 4f7/2": {"r²SCAN": 31.39, "RPBE": 31.39, "PBEsol": 31.39}}, "clean_face's_work_function_eV": {"r²SCAN": 4.92, "RPBE": 4.68, "PBEsol": 4.92}, "work_function_with_the_species_in_r²SCAN_eV": 5.3}, "lines": [{"line": "Ni 2p3/2", "atom": "Ni1", "which_is": "Ni in C3NiO3, bonded to 3 C, and to 3 W of the surface", "atoms_like_it_with_itself": 1, "bond_lengths_ang": {"C": [1.78, 1.91, 1.93], "surface W": [2.6, 2.61, 2.66]}, "height_over_the_clean_face's_outermost_heavy_atom_ang": 2.0, "binding_energy_eV": {"r²SCAN": 853.47, "RPBE": 853.48, "PBEsol": 853.47}, "shifts": [{"from": "free Ni(CO)4's Ni bonded to 4 C", "eV": {"r²SCAN": -3.43, "RPBE": -3.48, "PBEsol": -3.38}, "initial-state_part_in_r²SCAN_eV": -0.83, "final-state_part_in_r²SCAN_eV": -2.6}], "in_r²SCAN": {"bader_charge_without_and_with_the_hole_e": [0.25, 0.38], "species'_gain_of_bader_electrons_with_the_hole": 0.86, "correction_for_the_hole's_images_already_included_eV": -0.01}}, {"line": "O 1s", "atom": "O2", "which_is": "O in C3NiO3, bonded to C, and to W of the surface", "atoms_like_it_with_itself": 2, "bond_lengths_ang": {"C": [1.31], "surface W": [2.07]}, "height_over_the_clean_face's_outermost_heavy_atom_ang": 2.1, "binding_energy_eV": {"r²SCAN": 530.68, "RPBE": 530.75, "PBEsol": 530.9}, "shifts": [{"from": "free Ni(CO)4's O bonded to C", "eV": {"r²SCAN": -4.7, "RPBE": -4.64, "PBEsol": -4.49}, "initial-state_part_in_r²SCAN_eV": -1.07, "final-state_part_in_r²SCAN_eV": -3.63}], "in_r²SCAN": {"bader_charge_without_and_with_the_hole_e": [-1.13, -0.75], "species'_gain_of_bader_electrons_with_the_hole": 0.85, "range_of_the_like_atoms'_initial-state_shifts_from_this_one_eV": [0.0, 0.27], "correction_for_the_hole's_images_already_included_eV": 0.0}}, {"line": "C 1s", "atom": "C3", "which_is": "C in CO, bonded to O, and to 3 W of the surface", "atoms_like_it_with_itself": 1, "bond_lengths_ang": {"O": [1.25], "surface W": [1.99, 2.23, 2.56]}, "height_over_the_clean_face's_outermost_heavy_atom_ang": 1.5, "binding_energy_eV": {"r²SCAN": 284.81, "RPBE": 284.79, "PBEsol": 285.02}, "shifts": [{"from": "free Ni(CO)4's C bonded to O and Ni", "eV": {"r²SCAN": -4.29, "RPBE": -4.19, "PBEsol": -4.08}, "initial-state_part_in_r²SCAN_eV": -0.43, "final-state_part_in_r²SCAN_eV": -3.86}], "in_r²SCAN": {"bader_charge_without_and_with_the_hole_e": [0.11, -0.52], "species'_gain_of_bader_electrons_with_the_hole": 1.1, "correction_for_the_hole's_images_already_included_eV": 0.0}}, {"line": "C 1s", "atom": "C4", "which_is": "C in C3NiO3, bonded to O and Ni, and to 3 W of the surface", "atoms_like_it_with_itself": 2, "bond_lengths_ang": {"O": [1.31], "Ni": [1.91], "surface W": [2.11, 2.27, 2.37]}, "height_over_the_clean_face's_outermost_heavy_atom_ang": 1.5, "binding_energy_eV": {"r²SCAN": 284.59, "RPBE": 284.65, "PBEsol": 284.87}, "shifts": [{"from": "free Ni(CO)4's C bonded to O and Ni", "eV": {"r²SCAN": -4.51, "RPBE": -4.34, "PBEsol": -4.23}, "initial-state_part_in_r²SCAN_eV": -0.5, "final-state_part_in_r²SCAN_eV": -4.01}], "in_r²SCAN": {"bader_charge_without_and_with_the_hole_e": [-0.05, -0.65], "species'_gain_of_bader_electrons_with_the_hole": 1.06, "range_of_the_like_atoms'_initial-state_shifts_from_this_one_eV": [0.0, 0.33], "correction_for_the_hole's_images_already_included_eV": 0.0}}, {"line": "O 1s", "atom": "O5", "which_is": "O in C3NiO3, bonded to C", "atoms_like_it_with_itself": 1, "bond_lengths_ang": {"C": [1.14]}, "height_over_the_clean_face's_outermost_heavy_atom_ang": 4.7, "doubt": "The hole draws much of an electron from the slab, although it lies over 4 Å above the surface. That state may be weak in a spectrum, whose main line would then lie higher.", "binding_energy_eV": {"r²SCAN": 532.65, "RPBE": 532.61, "PBEsol": 532.69}, "shifts": [{"from": "free Ni(CO)4's O bonded to C", "eV": {"r²SCAN": -2.72, "RPBE": -2.79, "PBEsol": -2.7}, "initial-state_part_in_r²SCAN_eV": -0.11, "final-state_part_in_r²SCAN_eV": -2.61}], "in_r²SCAN": {"bader_charge_without_and_with_the_hole_e": [-1.12, -0.72], "species'_gain_of_bader_electrons_with_the_hole": 0.91, "correction_for_the_hole's_images_already_included_eV": -0.03}}, {"line": "C 1s", "atom": "C6", "which_is": "C in C3NiO3, bonded to O and Ni", "atoms_like_it_with_itself": 1, "bond_lengths_ang": {"O": [1.14], "Ni": [1.78]}, "height_over_the_clean_face's_outermost_heavy_atom_ang": 3.6, "binding_energy_eV": {"r²SCAN": 285.97, "RPBE": 285.8, "PBEsol": 286.01}, "shifts": [{"from": "free Ni(CO)4's C bonded to O and Ni", "eV": {"r²SCAN": -3.13, "RPBE": -3.19, "PBEsol": -3.09}, "initial-state_part_in_r²SCAN_eV": -0.2, "final-state_part_in_r²SCAN_eV": -2.93}], "in_r²SCAN": {"bader_charge_without_and_with_the_hole_e": [1.01, 0.38], "species'_gain_of_bader_electrons_with_the_hole": 0.96, "correction_for_the_hole's_images_already_included_eV": -0.01}}, {"line": "O 1s", "atom": "O7", "which_is": "O in CO, bonded to C, and to W of the surface", "atoms_like_it_with_itself": 1, "bond_lengths_ang": {"C": [1.25], "surface W": [2.26]}, "height_over_the_clean_face's_outermost_heavy_atom_ang": 2.2, "binding_energy_eV": {"r²SCAN": 530.99, "RPBE": 531.02, "PBEsol": 531.16}, "shifts": [{"from": "free Ni(CO)4's O bonded to C", "eV": {"r²SCAN": -4.38, "RPBE": -4.38, "PBEsol": -4.23}, "initial-state_part_in_r²SCAN_eV": -0.79, "final-state_part_in_r²SCAN_eV": -3.59}], "in_r²SCAN": {"bader_charge_without_and_with_the_hole_e": [-1.17, -0.77], "species'_gain_of_bader_electrons_with_the_hole": 0.9, "correction_for_the_hole's_images_already_included_eV": 0.0}}, {"line": "W 4f7/2", "atom": "W8", "which_is": "surface W bonded to 10 W, and to 2 C and Ni of the species", "atoms_like_it_with_itself": 1, "bond_lengths_ang": {"W": "2.68 to 3.18", "species C": [2.11, 2.72], "species Ni": [2.6]}, "height_over_the_clean_face's_outermost_heavy_atom_ang": 0.0, "binding_energy_eV": {"r²SCAN": 31.12, "RPBE": 31.14, "PBEsol": 31.14}, "shifts": [{"from": "the substrate's own line", "eV": {"r²SCAN": -0.27, "RPBE": -0.26, "PBEsol": -0.25}, "initial-state_part_in_r²SCAN_eV": -0.2, "final-state_part_in_r²SCAN_eV": -0.07}], "in_r²SCAN": {"bader_charge_without_and_with_the_hole_e": [0.33, -0.27], "correction_for_the_hole's_images_already_included_eV": 0.0}}, {"line": "W 4f7/2", "atom": "W9", "which_is": "surface W bonded to 10 W, and to O and C of the species", "atoms_like_it_with_itself": 3, "bond_lengths_ang": {"W": "2.72 to 3.18", "species O": [2.23], "species C": [2.3]}, "height_over_the_clean_face's_outermost_heavy_atom_ang": 0.1, "binding_energy_eV": {"r²SCAN": 31.49, "RPBE": 31.48, "PBEsol": 31.49}, "shifts": [{"from": "the substrate's own line", "eV": {"r²SCAN": 0.1, "RPBE": 0.09, "PBEsol": 0.1}, "initial-state_part_in_r²SCAN_eV": 0.26, "final-state_part_in_r²SCAN_eV": -0.16}], "in_r²SCAN": {"bader_charge_without_and_with_the_hole_e": [0.35, -0.22], "range_of_the_like_atoms'_initial-state_shifts_from_this_one_eV": [-0.14, 0.05], "correction_for_the_hole's_images_already_included_eV": 0.0}}, {"line": "W 4f7/2", "atom": "W10", "which_is": "surface W bonded to 10 W, and to C and Ni of the species", "atoms_like_it_with_itself": 2, "bond_lengths_ang": {"W": "2.70 to 3.19", "species C": [2.09], "species Ni": [2.61]}, "height_over_the_clean_face's_outermost_heavy_atom_ang": 0.0, "binding_energy_eV": {"r²SCAN": 31.15, "RPBE": 31.16, "PBEsol": 31.17}, "shifts": [{"from": "the substrate's own line", "eV": {"r²SCAN": -0.24, "RPBE": -0.23, "PBEsol": -0.22}, "initial-state_part_in_r²SCAN_eV": -0.18, "final-state_part_in_r²SCAN_eV": -0.06}], "in_r²SCAN": {"bader_charge_without_and_with_the_hole_e": [0.26, -0.35], "range_of_the_like_atoms'_initial-state_shifts_from_this_one_eV": [0.0, 0.21], "correction_for_the_hole's_images_already_included_eV": 0.0}}, {"line": "W 4f7/2", "atom": "W11", "which_is": "surface W bonded to 10 W, and to C of the species", "atoms_like_it_with_itself": 2, "bond_lengths_ang": {"W": "2.71 to 3.19", "species C": [1.99]}, "height_over_the_clean_face's_outermost_heavy_atom_ang": 0.1, "binding_energy_eV": {"r²SCAN": 31.29, "RPBE": 31.29, "PBEsol": 31.29}, "shifts": [{"from": "the substrate's own line", "eV": {"r²SCAN": -0.1, "RPBE": -0.1, "PBEsol": -0.1}, "initial-state_part_in_r²SCAN_eV": -0.06, "final-state_part_in_r²SCAN_eV": -0.04}], "in_r²SCAN": {"bader_charge_without_and_with_the_hole_e": [0.36, -0.23], "range_of_the_like_atoms'_initial-state_shifts_from_this_one_eV": [0.0, 0.06], "correction_for_the_hole's_images_already_included_eV": 0.0}}], "agreement_of_the_functionals": {"shifts_whose_sign_they_agree_on": 9, "shifts_whose_sign_they_disagree_on": 0, "other_shifts_within_0.1_eV_of_zero_in_one_or_more": 2, "their_mean_span": "0.11 eV, or 4% of the shifts' mean size"}, "clean_face's_top_atoms'_binding_energies_in_r²SCAN_eV": ["W bonded to 10 W, 0.0 Å deep: 31.16", "W bonded to 14 W, 2.2 Å deep: 31.40"], "structure": {"about": "In Å, with z along the outward normal. The atoms with lines are numbered, and the rest of the species and the slab's nearest atoms follow.", "cell_ang": [[10.951, 0.0, 0.0], [-3.65, 10.325, 0.0], [0.0, 0.0, 22.0]], "atoms": ["Ni1 0.00 0.00 0.00", "O2 -2.76 -1.14 0.09", "C3 1.61 -2.97 -0.51", "C4 -1.77 -0.51 -0.49", "O5 0.62 -1.04 2.66", "C6 0.37 -0.62 1.63", "O7 1.10 -3.84 0.21", "W8 -1.38 0.91 -2.00", "W9 0.48 3.49 -1.91", "W10 1.44 0.91 -1.98", "W11 2.31 -1.70 -1.88", "C 0.55 1.82 -0.33", "O 0.37 2.91 0.25", "W -3.13 -1.69 -1.87", "W 0.47 -4.26 -1.93", "W -0.40 -1.70 -2.00", "W 3.26 -4.26 -1.99", "W -2.25 -0.40 -4.17", "W 2.31 2.22 -4.18", "W 4.14 0.89 -2.02", "W 0.50 -0.39 -4.17", "W -2.28 3.48 -2.03", "W -4.11 0.94 -2.00", "W -0.40 2.21 -4.20", "W 5.06 -1.67 -2.01", "W 1.40 -2.96 -4.17", "W 1.40 4.79 -4.17", "W 3.25 3.49 -2.04", "W 3.24 -0.36 -4.20", "W -3.15 2.20 -4.17", "W -1.33 4.78 -4.15", "W 4.13 -2.95 -4.15", "W 2.31 6.07 -2.02"]}, "run_times": ["the ground state of a slab in VASP, in PBEsol and then RPBE and then r²SCAN (73 atoms): 5,548 s on 16 vCPUs (AMD EPYC).", "a core hole of a slab in VASP, in PBEsol and then RPBE and then r²SCAN, 11 runs (73 atoms): 3,585 to 12,027 s each on 16 vCPUs (AMD EPYC, Intel Xeon)."]}